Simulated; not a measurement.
{"formula": "YbMn4Al8", "space_group": "I4/mmm", "property": "surface energy and work function", "of": {"face": "(1 1 0)", "terminations": ["2 Mn, with 2 Al at 1.00 Å beneath it as cut", "2 Al, with 2 Al at 0.76 Å and YbMn2 at 2.15 Å beneath it as cut"]}, "method": {"name": "r²SCAN on a slab", "program": "dft", "known_error": "In our r²SCAN tests on four faces of Fe and Ni, work functions were 0.25 to 1.0 eV too low, and Fe's mean surface energy matched measurement; other magnets' are untested."}, "notes": ["The slab was started in the crystal's magnetic order, and no other was tried at the face.", "The surface stress is rough: in our test on one face of a metal, it went from 0.8 to 1.9 N/m with the mesh and the thickness.", "The moments are sizes, for each element's outermost atoms, however deep those lie. Each is within a sphere whose radius is about 0.4 of its atom's shortest bond, so a change in that bond at the face changes the value by that alone.", "The cut breaks 31.2 Al–Al (2.82 to 3.23 Å), 25.0 Mn–Al (2.57 to 2.69 Å) and 6.2 Yb–Mn (3.39 Å) bonds per nm², for the two new faces together.", "The slab's two sides differ, so its energy and stress are their means, and any pair of numbers is in the order of the terminations.", "The slab is bare and stoichiometric. A learned potential (PET-OMat) chose its cut and starting positions, from which r²SCAN relaxed it, with its middle held. A reconstruction may have been missed, and no other thickness was tried.", "The values leave out spin–orbit coupling.", "The remaining notes are on the crystal's structure and ground state.", "r²SCAN binds trivalent Yb too weakly, by about 0.6 eV for each Yb atom beyond its usual error, and divalent YbCl₂ by 0.4, in our tests against measurement. It also puts Yb's filled 4f levels too high, which narrows the gap of a compound of divalent Yb or closes it.", "r²SCAN can give a metal moments that are too large, or that the real one lacks, and can choose the wrong order."], "caution": "The crystal's structure or ground state is in some doubt; see the notes after the results.", "values": {"mean_surface_energy_J_per_m2": 1.73, "work_function_eV": [4.25, 4.43], "mean_tensile_surface_stress_averaged_over_directions_N_per_m": 0.7, "outer_atoms_move_out_from_slab_middle_A": [{"Mn": 0.12}, {"Al": 0.04}], "moment_within_spheres_of_topmost_atoms_μB": [{"Mn": 3.86}, {"Mn": 2.98}], "their_moment_within_spheres_in_the_crystal_μB": [{"Mn": 2.78}, {"Mn": 2.78}]}, "structure": {"cell": {"a": 8.892, "c": 5.09}, "sites": [["Yb", "2a", 0, 0, 0], ["Mn", "8f", 0.25, 0.25, 0.25], ["Al", "8i", 0.3414, 0, 0], ["Al", "8j", 0.2789, 0.5, 0]], "relaxed_in": "r²SCAN", "starting_structure": "a calculated one from the Materials Project", "slab": {"atoms": 52, "thickness_A": 12.6, "surface_cell": {"a": 5.09, "b": 12.58, "gamma": 90.0}}}, "ground_state": {"method": "r²SCAN", "program": "dft", "energy_above_hull_meV_per_atom": 1, "magnetic_order": "antiferromagnetic"}, "notes_on_the_results": {"notes": ["Another cut of this face gives 1.74 J/m².", "The remaining notes are on the crystal's structure and ground state.", "A non-collinear magnetic order, of which none was calculated, is likely to be lower.", "Against the structure on which the magnetic orders were first compared, the lowest one's relaxation strains the crystal by up to 2.3%.", "Spin–orbit coupling takes the ground state's density of states at the Fermi level from 0.56 to 0.77 per eV per atom. So large a change may come from a sharp peak, and is then unreliable."]}, "run_times": {"this_property": ["The learned potential PET-OMat, first guess at the structure, which DFT may not use (26 atoms): 8 s on 4 vCPUs (AMD EPYC).", "The learned potential PET-OMat, screening and relaxations of candidate slabs, 4 runs: from 40 s (at most 96 atoms, 1 face) to 2.6 min (at most 168 atoms, 6 faces) on 16 vCPUs, summing to 6.1 min.", "r²SCAN relaxation in a fixed cell, 5 runs (spin-polarised, cell with vacuum, 5 steps): from 3.1 min (52 atoms, 24 k-points) to 9.0 min (52 atoms, 40 k-points) on 16 vCPUs (Intel Xeon), summing to 30 min.", "r²SCAN single point, 8 runs (spin-polarised): from 95 s (26 atoms, 605 k-points) to 16 min (78 atoms, 42 k-points, cell with vacuum) on 16 vCPUs (Intel Xeon), summing to 49 min.", "Together these used 22 vCPU-hours.", "These runs were for 5 cuts of its faces together."]}}